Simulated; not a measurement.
{"material": "amorphous Sn₅₃Ga₃₈Zn₉ oxide", "family": "amorphous oxide semiconductors", "design": {"base": "Sn", "second": "Ga", "second_percent": 38, "third": "Zn", "third_percent": 9, "fourth": null, "fourth_percent": 0}, "nominal_atomic_percent": {"Ga": 13.97, "O": 63.24, "Sn": 19.49, "Zn": 3.31}, "method": "One cell of this glass, which learned potentials quenched from the melt and DFT then relaxed. One cell's values scatter about the glass's. Springs kept the hot anions from pairing. So fast a quench leaves more disorder than a real glass has, and the composition may really crystallise or unmix. VASP then calculated the cells in r²SCAN+rVV10 at one k-point, without spin. A cell counts as relaxed if no force is over 0.15 eV/Å. A learned potential proposes how the ions follow a strain or a field, and directions in which it slides are pinned. That can leave one cell's modulus a fifth too high. The moduli are Voigt's averages, an upper bound. Neighbours are counted within 1.32 times the cation's usual distance to its three nearest anions, and their means are over the cations. The mean bond length averages each kind of bond's median. The formation energy is from the elements' crystals and molecules, whose runs had their own cutoff and k-meshes, with no correction. The electrons' responses are plain r²SCAN's. ε∞ is from our DFT code, by perturbation theory on a 3×3×3 mesh, with the cells as VASP had relaxed them. The ions' part of κ is VASP's, with Born charges from a finite field at one k-point. The spectrum is VASP's, of independent electrons on a 3×3×3 mesh, with the empty bands raised by HSE06's shift. Tauc's line is fitted where α is 30,000 to 200,000 per cm, and no gap is given where it ends well below the cells' lowest transitions. The index is at 633 nm, from our DFT code's ε∞, with that spectrum's dispersion.", "check_against_measurements": {"summary": "Against measurements on dense films and bulk glasses of oxides and oxynitrides, this method's mean error, and its root-mean-square error in a change, were: density 1% low and 5% (45 cases); Young's modulus 18% low and 21% (29 cases); index 1% high and 3% (34 cases); dielectric constant κ 3% low and 37% (76 cases); Tauc gap 13% low and 23% (31 cases, and 1 with no value). Over amorphous materials of all sorts, they were 1% high and 2% for 50 bond lengths, and 1% high and 13% for 53 coordination numbers. No formation energy or thermal conductivity was compared. Those cases had ε∞ from VASP's finite field at one k-point, so the index and κ with our DFT code's ε∞ haven't been compared with measurements.", "properties": {"density": {"bar": "met", "least_change_taken_as_resolved": "12%"}, "Young's modulus": {"bar": "missed, with an error in a change of 21% (23% among films), against a bar of 11% and 64% for predicting no change", "least_change_taken_as_resolved": "26%"}, "refractive index": {"bar": "missed, with an error in a change of 4.1% among films, against a bar of 3.5% and 19% for predicting no change", "least_change_taken_as_resolved": "7%"}, "dielectric constant κ": {"bar": "missed, with an error in a change of 37% (45% among films), against a bar of 15% and 90% for predicting no change", "least_change_taken_as_resolved": "57%"}, "mean bond length": {"bar": "missed, with an error in a change of 2.7% among films, against a bar of 2% and 22% for predicting no change", "least_change_taken_as_resolved": "4%"}, "mean coordination number": {"bar": "missed, with an error in a change of 13% (15% among films), against a bar of 10% and 69% for predicting no change", "least_change_taken_as_resolved": "17%"}}}, "atoms_in_the_cell": {"Ga": 14, "O": 64, "Sn": 20, "Zn": 3}, "density_g_per_cm3": 6.131, "youngs_modulus_gpa": 134.996, "mean_coordination": 5.405, "mean_bond_length_angstrom": 2.012, "formation_energy_ev_per_atom": -1.814, "static_dielectric_constant": 13.056, "refractive_index": 2.07, "bulk_modulus_gpa": 125.964, "shear_modulus_gpa": 51.081, "electronic_dielectric_constant": 4.097, "hse06_gap_between_levels_at_gamma_ev": 2.444, "failures": [], "structure_from_the_learned_potential": {"cubic_cell_side_angstrom": 10.75, "positions_angstrom": {"Ga": [[3.478, 8.348, 3.094], [9.252, 7.74, 1.226], [0.851, 3.167, 1.03], [4.97, 9.736, 5.612], [6.834, 5.311, 9.323], [8.24, 9.5, 9.88], [5.508, 2.555, 8.268], [4.257, 4.491, 3.227], [8.695, 3.792, 7.37], [10.14, 9.444, 7.183], [7.626, 7.698, 7.057], [8.358, 3.447, 4.323], [4.895, 9.969, 8.996], [4.776, 2.524, 0.532]], "O": [[7.404, 2.489, 7.715], [0.517, 5.618, 5.292], [7.726, 7.496, 5.233], [8.175, 9.319, 7.805], [5.991, 0.689, 3.175], [9.836, 10.143, 3.344], [2.034, 4.622, 0.493], [4.487, 6.385, 6.068], [8.805, 0.489, 9.18], [1.134, 10.73, 4.918], [10.011, 2.639, 4.506], [3.04, 4.888, 4.546], [2.116, 8.134, 0.257], [3.77, 2.472, 3.324], [2.939, 10.194, 9.316], [4.698, 2.428, 6.53], [7.363, 1.981, 4.915], [4.945, 8.502, 4.247], [5.538, 6.146, 2.952], [9.242, 6.922, 7.349], [7.161, 4.116, 10.738], [6.707, 10.407, 5.63], [7.904, 3.9, 2.618], [6.046, 6.396, 0.138], [5.773, 0.673, 8.291], [6.369, 1.604, 0.534], [9.206, 9.579, 0.764], [8.484, 1.227, 2.311], [2.258, 9.873, 2.648], [5.07, 9.025, 7.283], [3.763, 5.922, 9.487], [7.222, 9.376, 2.687], [0.705, 0.088, 0.027], [6.525, 6.866, 8.224], [2.261, 7.902, 4.452], [1.112, 6.12, 8.929], [0.462, 0.251, 7.627], [8.674, 4.906, 8.844], [3.958, 0.356, 4.964], [2.649, 7.726, 7.278], [4.493, 8.87, 1.514], [6.396, 9.736, 10.334], [10.732, 8.597, 8.783], [0.093, 7.663, 2.548], [0.535, 4.419, 2.471], [10.513, 8.377, 5.736], [10.301, 6.328, 0.443], [8.457, 7.629, 10.126], [2.747, 4.683, 7.225], [5.707, 4.454, 7.986], [1.144, 1.607, 2.181], [5.57, 3.967, 4.529], [4.33, 8.245, 9.536], [9.174, 0.236, 5.977], [4.022, 0.757, 0.953], [4.881, 4.095, 1.541], [8.019, 6.793, 2.274], [4.156, 2.944, 9.582], [8.472, 4.634, 5.745], [9.971, 2.267, 0.38], [1.336, 2.748, 9.763], [3.099, 6.649, 2.109], [10.194, 2.675, 7.567], [1.74, 2.45, 5.265]], "Sn": [[2.446, 4.398, 9.237], [4.214, 7.08, 0.417], [2.538, 10.223, 0.591], [9.899, 6.543, 9.173], [2.263, 6.342, 5.794], [6.781, 5.203, 1.627], [6.687, 7.661, 3.582], [10.158, 0.456, 1.603], [2.369, 1.129, 3.825], [4.522, 4.384, 6.227], [7.937, 0.195, 3.975], [0.097, 1.496, 5.967], [10.642, 1.425, 9.241], [5.919, 10.542, 1.392], [1.147, 6.141, 1.625], [4.58, 7.102, 7.911], [7.618, 0.534, 7.337], [0.566, 8.985, 4.051], [1.898, 8.258, 9.021], [5.316, 1.908, 4.599]], "Zn": [[9.543, 6.373, 5.534], [8.015, 2.608, 0.957], [0.827, 3.942, 4.342]]}}, "structure_relaxed_by_dft": {"cubic_cell_side_angstrom": 10.737, "positions_angstrom": {"Ga": [[3.477, 8.33, 3.095], [9.238, 7.725, 1.224], [0.85, 3.171, 1.036], [4.963, 9.723, 5.609], [6.835, 5.315, 9.308], [8.228, 9.486, 9.863], [5.498, 2.556, 8.252], [4.246, 4.52, 3.209], [8.694, 3.794, 7.359], [10.121, 9.431, 7.173], [7.603, 7.702, 7.043], [8.346, 3.437, 4.314], [4.881, 9.954, 8.984], [4.761, 2.521, 0.532]], "O": [[7.397, 2.494, 7.703], [0.507, 5.604, 5.301], [7.714, 7.47, 5.219], [8.164, 9.317, 7.804], [5.974, 0.677, 3.174], [9.827, 10.127, 3.347], [2.042, 4.625, 0.496], [4.485, 6.389, 6.05], [8.801, 0.5, 9.171], [1.14, 10.716, 4.922], [10.001, 2.617, 4.504], [3.024, 4.886, 4.538], [2.09, 8.109, 0.272], [3.764, 2.478, 3.299], [2.928, 10.188, 9.315], [4.687, 2.431, 6.503], [7.346, 1.968, 4.915], [4.946, 8.491, 4.236], [5.521, 6.147, 2.936], [9.227, 6.924, 7.341], [7.144, 4.105, 10.711], [6.72, 10.363, 5.625], [7.889, 3.888, 2.606], [6.056, 6.408, 0.146], [5.755, 0.671, 8.259], [6.362, 1.597, 0.522], [9.204, 9.57, 0.761], [8.465, 1.221, 2.314], [2.25, 9.855, 2.653], [5.072, 9.001, 7.279], [3.776, 5.894, 9.486], [7.216, 9.361, 2.677], [0.711, 0.089, 0.035], [6.512, 6.866, 8.22], [2.257, 7.883, 4.453], [1.123, 6.115, 8.919], [0.481, 0.243, 7.631], [8.682, 4.9, 8.84], [3.951, 0.361, 4.958], [2.641, 7.724, 7.271], [4.48, 8.864, 1.501], [6.377, 9.722, 10.312], [10.711, 8.586, 8.784], [0.089, 7.657, 2.548], [0.531, 4.423, 2.478], [10.5, 8.36, 5.724], [10.29, 6.306, 0.438], [8.443, 7.614, 10.115], [2.755, 4.693, 7.219], [5.704, 4.46, 7.96], [1.134, 1.609, 2.196], [5.573, 3.977, 4.507], [4.298, 8.227, 9.531], [9.174, 0.238, 5.982], [4.008, 0.758, 0.962], [4.87, 4.108, 1.52], [8.013, 6.771, 2.277], [4.138, 2.94, 9.561], [8.453, 4.634, 5.732], [9.955, 2.264, 0.381], [1.333, 2.749, 9.754], [3.1, 6.627, 2.12], [10.192, 2.67, 7.566], [1.753, 2.453, 5.276]], "Sn": [[2.446, 4.389, 9.226], [4.215, 7.056, 0.424], [2.536, 10.198, 0.603], [9.895, 6.538, 9.161], [2.251, 6.335, 5.797], [6.773, 5.19, 1.617], [6.681, 7.651, 3.566], [10.145, 0.455, 1.609], [2.372, 1.133, 3.827], [4.523, 4.389, 6.207], [7.932, 0.186, 3.975], [0.112, 1.491, 5.971], [10.637, 1.419, 9.234], [5.909, 10.529, 1.386], [1.144, 6.143, 1.622], [4.567, 7.081, 7.907], [7.61, 0.542, 7.33], [0.575, 8.976, 4.047], [1.895, 8.257, 9.018], [5.306, 1.919, 4.576]], "Zn": [[9.525, 6.372, 5.517], [8.012, 2.6, 0.938], [0.832, 3.937, 4.341]]}}, "run_times": ["r²SCAN response to a field in our DFT code, 4 runs (98 to 101 atoms): 26 to 28 s each on one H100."]}